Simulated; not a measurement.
{"material": "amorphous La₂Si₂O₇", "defect": "Si in place of O", "method": "These results are calculated by density functional theory, in the hybrid HSE06 unless a key names another functional. The film is modelled by 6 periodic cells, with no surface, which were chosen from 8 for a low energy, a wide gap and few dangling bonds. First the learned potential PET-MAD-S 1.6 quenched them from the melt at about 70 K/ps, with springs to keep hot anions from pairing. r²SCAN then aged each by keeping whichever of over 100 local disturbances lowered it, and r²SCAN+rVV10 relaxed it to zero stress. Plain r²SCAN then relaxed its atoms once more. Each site is a random O atom of a cell. The film only relaxes about the defect, and isn't melted or annealed with it, so an impurity that was there during growth may be bonded otherwise. Our plane-wave PAW DFT code relaxed each charge at fixed volume and spin, first in r²SCAN (500 eV) from distorted starts and from the neighbouring charges' structures, and then in HSE06 (450 eV) from the best of those, at Γ. Spin–orbit coupling and zero-point motion are left out. Charged cells have Kumagai and Oba's correction, and vertical levels that of Gake et al., both in our own code, with the film's dielectric constants from perturbation theory in r²SCAN, at Γ in one to three of its cells.", "known_error": "In our tests, mostly on vacancies, H and main-group guests in oxides and nitrides, a site's thermodynamic level in HSE06 moved by 0.05 eV in VASP at the same structures (root mean square), by 0.2 in a cell four times as large, and by 0.2 with 60% more starts, which moved a mean of six sites by 0.1. Most hardly moved, and a few by 1 eV or more. Those starts moved HSE06's vertical levels by 0.4 eV, and formation energies in both HSE06 and r²SCAN by 0.2, apart from two sites in Si₃N₄. Where we compared them, HSE06's gaps of such cells lay from about 1.5 eV under measured ones (SiO₂ and AlN) to about 1 over (Nb₂O₅), so whether a level near an edge is in a real film's gap isn't settled.", "check_against_measurements": "In HSE06, eleven vertical levels in amorphous oxides were 0.9 eV from measured absorption, photoemission and detrapping energies (root mean square), which misses our bar of 0.6, though an absorption also has the attraction that these leave out. The error in a change was 1.2 eV, against 2.1 for predicting none. HSE06's thermodynamic levels in two silicate glasses failed against redox potentials in melts: under 80% of pairs were in order, and changes were worse than predicting none. A melt compensates each charge and these cells don't, and the errors follow the defect's charge, by about 1 eV for each unit.", "definitions": "A level is the Fermi level at which two relaxed charges are equal in energy, whatever barrier lies between them. A vertical level keeps the atoms of its first charge, and has no attraction between electron and hole. Each method's edges are its own highest filled and lowest empty levels of the same cell with nothing added. They can be tail states, and they and the film's own traps can lie on the miscoordinated atoms that a fast quench leaves. U is the level at which a charge gains an electron less that at which it loses one. It is given only at sites where every carrier is on or beside the defect, so its mean needn't be the difference of the mean levels. A carrier counts as spread if under about half of it lies in a sphere of 15 atoms' volume. So small a cell can't hold a shallow, hydrogen-like state. A state with no unpaired electron is spin-restricted. Each method has its own state of each charge, which is the lowest that it found, except that one with a spread carrier has to be 0.7 eV lower to count, and one with a carrier trapped elsewhere 0.5 eV. Charges that weren't tried can be lower, as the film itself can trap further carriers. A bond is any contact within 0.45 Å of the covalent radii's sum that no third atom bridges at over 80°. Formation energies have the Fermi level at the method's own valence edge, and exchange atoms with Si and O₂ molecules. They leave out what the glass itself gained, where undoing the defect shows a gain. An atom's spin or share is that in its Voronoi cell.", "charges_tried": ["+2", "+1", "0", "−1", "−2"], "site": "1 of 6", "place_angstrom": [6.26, 4.59, 7.09], "bonds_of_the_O_that_was_there_in_r2scan": "Si at 1.60, La at 2.43, La at 2.61 Å", "the_host_cells_atoms_by_number_of_bonds_in_r2scan": {"La": {"6": 1, "7": 9, "8": 8, "9": 2}, "O": {"2": 4, "3": 41, "4": 25}, "Si": {"4": 20}}, "structure_before_relaxing_made_from_the_r2scan_host": {"lattice_angstrom": [[11.653, -0.298, -0.091], [-0.302, 11.568, 0.179], [-0.093, 0.178, 11.72]], "positions_angstrom": {"La1": [3.05, 7.36, 1.51], "La2": [6.47, 0.7, 4.07], "La3": [3.47, 11.09, 6.94], "La4": [6.36, 5.7, 11.92], "La5": [8.95, 8.42, 9.09], "La6": [4.01, 3.7, 6.88], "La7": [3.03, 3.12, 10.58], "La8": [7.84, 4.84, 3.77], "La9": [9.63, 1.43, 6.59], "La10": [5.71, 7.01, 6.27], "La11": [9.17, 8.69, 0.76], "La12": [8.57, 8.97, 4.64], "La13": [1.83, 1.69, 4.44], "La14": [5.5, 8.92, 10.52], "La15": [0.8, 5.25, 5.15], "La16": [1.0, 9.19, 10.08], "La17": [8.25, 2.03, 0.75], "La18": [0.55, 9.43, 4.1], "La19": [9.4, 4.16, 9.6], "La20": [11.39, 0.55, 10.9], "O21": [3.84, 5.47, 2.42], "O22": [8.76, 4.33, 6.16], "O23": [4.44, 1.96, 8.68], "O24": [2.73, 4.1, 4.5], "O25": [10.22, 10.45, 3.8], "O26": [8.05, 2.73, 8.0], "O27": [0.82, 5.03, 11.79], "O28": [10.61, 6.12, 10.33], "O29": [3.31, 9.56, 11.32], "O30": [4.71, 10.83, 9.09], "O31": [1.0, 10.98, 5.93], "O32": [3.72, 4.87, 9.14], "O33": [5.69, 11.17, 6.44], "O34": [7.97, -0.02, 8.05], "O35": [0.23, 3.85, 2.39], "O36": [10.78, 2.97, 7.98], "O37": [6.52, 0.99, 10.16], "O38": [7.56, 9.22, 2.39], "O39": [1.23, 7.6, 6.42], "O40": [7.45, 6.61, 2.19], "O41": [8.63, 6.14, 8.18], "O42": [8.06, 11.12, 5.7], "O43": [10.46, 9.49, 10.63], "O44": [6.14, 7.95, 4.11], "O45": [10.28, 7.98, 2.83], "O46": [1.17, 2.32, 9.37], "O47": [5.41, 7.98, 1.34], "O48": [3.39, 6.13, 6.46], "O49": [8.51, 0.49, 2.81], "O50": [10.4, 10.99, 7.6], "O51": [1.55, 3.96, 7.16], "O52": [1.65, 11.4, 3.25], "O53": [1.45, 2.31, 0.5], "O54": [10.66, 6.03, 1.2], "O55": [1.34, 11.13, 11.65], "O56": [3.66, 11.09, 1.59], "O57": [4.09, 11.18, 4.22], "O58": [7.81, 4.11, 11.17], "O59": [0.66, 1.55, 6.87], "O60": [7.17, 2.53, 5.49], "O61": [6.12, 1.41, 1.72], "O62": [10.69, 6.03, 6.61], "O63": [3.95, 0.71, 10.83], "O64": [10.16, -0.5, 1.01], "O65": [0.85, 6.93, 3.27], "O66": [4.82, 3.41, 0.33], "O67": [7.3, 9.07, 7.2], "O68": [8.18, 6.73, 5.61], "O69": [11.04, 1.25, 2.76], "O70": [9.22, 3.16, 2.77], "O71": [10.53, 2.89, 11.73], "O72": [5.28, 4.91, 4.62], "O73": [1.35, 10.97, 8.48], "O74": [6.67, 3.88, 2.0], "O75": [4.08, 6.75, 11.0], "O76": [11.21, 8.07, 8.29], "O77": [10.62, 8.46, 5.73], "O78": [5.19, 7.18, 8.74], "O79": [3.65, 8.7, 6.68], "O80": [7.6, 7.63, 10.94], "O81": [2.58, 7.3, 8.74], "O82": [3.49, 1.66, 5.88], "O83": [9.09, 1.1, 10.24], "O84": [4.41, 2.93, 3.01], "O85": [7.55, 10.25, 10.46], "O86": [11.2, 2.86, 4.73], "O87": [2.76, 9.1, 3.09], "O88": [10.27, 5.47, 3.82], "O89": [0.98, 7.61, 11.83], "Si90": [9.04, 5.86, 6.67], "Si91": [5.41, 2.85, 1.72], "Si92": [0.38, 3.47, 0.78], "Si93": [0.31, 11.45, 7.35], "Si94": [5.01, 0.74, 9.56], "Si95": [6.53, 7.95, 2.53], "Si96": [10.01, -0.03, 2.56], "Si97": [7.11, 10.66, 6.96], "Si98": [7.39, 3.51, 6.77], "Si99": [7.89, 0.19, 9.69], "Si100": [11.33, 7.54, 6.81], "Si101": [3.9, 6.44, 9.42], "Si102": [0.68, 2.85, 7.93], "Si103": [2.75, 7.46, 7.09], "Si104": [-0.1, 6.41, 11.7], "Si105": [10.93, 6.48, 2.76], "Si106": [3.11, 10.69, 3.06], "Si107": [4.08, 4.46, 3.64], "Si108": [2.93, 11.05, 11.85], "Si109": [10.71, 2.8, 3.18], "Si110": [6.26, 4.59, 7.09]}}, "gap_in_hse06_ev": 6.17, "gap_in_r2scan_ev": 4.92, "levels": [{"charges": "+2/+1", "above_valence_edge_in_hse06_ev": 5.06, "below_conduction_edge_in_hse06_ev": 1.11, "above_valence_edge_in_r2scan_ev": 4.13}, {"charges": "+1/0", "above_valence_edge_in_hse06_ev": 3.24, "below_conduction_edge_in_hse06_ev": 2.92, "above_valence_edge_in_r2scan_ev": 2.72}, {"charges": "0/−1", "above_valence_edge_in_hse06_ev": 4.77, "below_conduction_edge_in_hse06_ev": 1.39, "above_valence_edge_in_r2scan_ev": 3.8}, {"charges": "−1/−2", "above_valence_edge_in_hse06_ev": 3.94, "below_conduction_edge_in_hse06_ev": 2.23, "above_valence_edge_in_r2scan_ev": 3.26}, {"charges": "+2/0", "above_valence_edge_in_hse06_ev": 4.15, "below_conduction_edge_in_hse06_ev": 2.02, "above_valence_edge_in_r2scan_ev": 3.43}, {"charges": "0/−2", "above_valence_edge_in_hse06_ev": 4.35, "below_conduction_edge_in_hse06_ev": 1.81, "above_valence_edge_in_r2scan_ev": 3.53}], "vertical_levels": [{"from_charge": "+1", "to_charge": "+2", "above_valence_edge_in_hse06_ev": 2.53, "below_conduction_edge_in_hse06_ev": 3.63}, {"from_charge": "+1", "to_charge": "0", "above_valence_edge_in_hse06_ev": 5.04, "below_conduction_edge_in_hse06_ev": 1.12}, {"from_charge": "0", "to_charge": "+1", "above_valence_edge_in_hse06_ev": 2.02, "below_conduction_edge_in_hse06_ev": 4.14}, {"from_charge": "−1", "to_charge": "0", "above_valence_edge_in_hse06_ev": 2.7, "below_conduction_edge_in_hse06_ev": 3.47}, {"from_charge": "−1", "to_charge": "−2", "above_valence_edge_in_hse06_ev": 5.26, "below_conduction_edge_in_hse06_ev": 0.91}, {"from_charge": "−2", "to_charge": "−1", "above_valence_edge_in_hse06_ev": 2.66, "below_conduction_edge_in_hse06_ev": 3.51}], "u_by_charge_in_hse06_ev": {"+1": -1.82, "0": 1.53, "−1": -0.83}, "states_in_hse06": [{"charge": "+2", "unpaired_electrons": 0, "carriers": "on or beside the defect", "lowest_of_the_charges_tried_at_fermi_levels": "below 4.15 eV", "formation_energy_in_r2scan_ev": 0.54, "correction_included_in_hse06_ev": 0.45, "bonds_of_the_added_Si": "O at 1.71, O at 1.73, O at 1.82 Å", "new_bonds_between_anions": ["O26–Si110 at 1.73 Å", "O41–Si110 at 1.82 Å", "O58–Si110 at 1.71 Å"], "shortest_new_or_shortened_unbridged_contacts_between_the_films_cations": ["La6–Si98 at 3.12 Å"], "unpaired_electrons_tried_in_either_method": [0, 2], "starts": {"HSE06": 1, "r²SCAN": 18}, "largest_force_ev_per_angstrom": 0.018, "relaxed_positions_of_atoms_that_moved_over_0.15_angstrom": {"La1": [3.24, 7.4, 1.5], "La2": [6.45, 0.84, 4.0], "La4": [6.43, 5.96, 11.75], "La5": [9.0, 9.14, 8.8], "La8": [7.93, 4.94, 3.66], "La9": [9.65, 1.31, 6.23], "La10": [5.52, 7.07, 6.17], "La14": [5.56, 9.04, 10.0], "La19": [10.11, 3.93, 9.67], "La20": [11.47, 0.48, 11.07], "O21": [3.82, 5.57, 2.62], "O22": [7.84, 5.03, 6.17], "O23": [4.27, 2.16, 8.82], "O25": [10.2, 10.57, 3.94], "O26": [7.83, 3.21, 8.11], "O27": [1.08, 4.96, 11.97], "O28": [11.05, 5.92, 10.3], "O29": [3.47, 9.6, 11.17], "O30": [4.63, 11.08, 8.99], "O32": [3.48, 4.91, 9.16], "O33": [5.61, 11.84, 6.51], "O34": [8.04, 0.29, 8.0], "O35": [0.33, 3.83, 2.53], "O36": [10.61, 2.9, 7.63], "O37": [6.5, 1.23, 10.06], "O39": [1.07, 7.29, 6.59], "O40": [7.83, 6.65, 1.91], "O41": [8.47, 5.57, 8.66], "O42": [7.82, 10.95, 5.75], "O43": [10.48, 9.69, 10.58], "O44": [6.72, 7.45, 4.12], "O45": [10.38, 8.09, 2.68], "O46": [0.8, 2.56, 9.41], "O47": [5.56, 7.75, 1.53], "O50": [10.33, 10.77, 7.42], "O51": [1.44, 3.85, 7.05], "O52": [1.86, 11.42, 3.34], "O53": [1.5, 2.22, 0.61], "O54": [10.83, 5.99, 1.19], "O56": [3.76, 10.96, 1.58], "O57": [4.34, 11.0, 4.19], "O58": [7.92, 4.06, 10.67], "O59": [0.57, 1.41, 6.92], "O60": [7.75, 2.56, 5.44], "O61": [6.18, 1.61, 1.65], "O62": [10.37, 5.95, 6.84], "O66": [4.73, 3.6, 0.38], "O67": [6.6, 9.51, 7.68], "O68": [8.25, 7.52, 6.82], "O71": [10.65, 2.95, 11.88], "O72": [5.2, 4.99, 4.86], "O74": [6.81, 4.06, 1.76], "O75": [4.27, 6.84, 10.91], "O77": [10.73, 8.26, 5.6], "O78": [5.11, 7.08, 8.51], "O79": [3.46, 8.64, 6.57], "O80": [7.53, 7.87, 10.78], "O83": [9.13, 1.3, 10.27], "O84": [4.69, 3.1, 3.11], "O85": [7.56, 10.51, 10.37], "O88": [10.17, 5.63, 3.8], "O89": [1.16, 7.6, 11.87], "Si90": [8.73, 6.01, 7.13], "Si91": [5.49, 3.07, 1.67], "Si92": [0.52, 3.44, 0.93], "Si93": [0.27, 11.31, 7.31], "Si94": [4.96, 0.92, 9.56], "Si95": [6.81, 7.81, 2.52], "Si97": [6.83, 10.98, 7.06], "Si98": [7.01, 3.46, 6.64], "Si99": [7.9, 0.47, 9.65], "Si100": [11.17, 7.4, 6.86], "Si102": [0.53, 2.8, 7.83], "Si104": [0.16, 6.34, 11.77], "Si106": [3.26, 10.62, 3.07], "Si110": [7.16, 4.41, 9.17]}}, {"charge": "+1", "unpaired_electrons": 1, "carriers": "on or beside the defect", "formation_energy_in_r2scan_ev": 4.67, "correction_included_in_hse06_ev": 0.2, "bonds_of_the_added_Si": "O at 1.77, O at 1.79, La at 3.27 Å", "new_bonds_between_anions": ["O41–Si110 at 1.77 Å", "O78–Si110 at 1.79 Å"], "shortest_new_or_shortened_unbridged_contacts_between_the_films_cations": ["La6–Si98 at 3.16 Å"], "atoms_with_most_spin": [{"atom": "Si110", "spin": 0.41}, {"atom": "Si98", "spin": 0.14, "from_the_added_atom_angstrom": 3.1, "bonds": "O at 1.64, O at 1.71, O at 1.78, La at 3.15 Å"}], "other_minima": [{"uncorrected_energy_over_this_in_hse06_ev": 0.09, "unpaired_electrons": 1}], "unpaired_electrons_tried_in_either_method": [1, 3], "starts": {"HSE06": 3, "r²SCAN": 27}, "largest_force_ev_per_angstrom": 0.033, "relaxed_positions_of_atoms_that_moved_over_0.15_angstrom": {"La5": [9.06, 9.16, 8.83], "La9": [9.58, 1.5, 6.46], "La10": [5.44, 7.26, 5.88], "La14": [5.59, 9.0, 10.66], "La19": [9.42, 3.93, 9.63], "O21": [3.88, 5.6, 2.56], "O22": [8.38, 4.49, 6.27], "O26": [8.07, 2.61, 7.89], "O27": [0.95, 4.99, 11.9], "O28": [10.69, 5.79, 10.3], "O33": [5.67, 11.47, 6.5], "O38": [7.65, 9.2, 2.22], "O39": [1.05, 7.43, 6.55], "O41": [8.05, 6.46, 8.1], "O43": [10.51, 9.68, 10.55], "O44": [6.07, 8.22, 3.95], "O58": [7.93, 4.05, 11.29], "O60": [7.5, 2.44, 5.3], "O62": [10.33, 6.1, 6.81], "O67": [7.08, 9.15, 7.1], "O68": [7.99, 6.84, 5.48], "O72": [5.24, 4.96, 4.77], "O75": [4.21, 6.83, 10.91], "O78": [5.31, 6.99, 8.58], "O79": [3.44, 8.72, 6.56], "O80": [7.54, 7.76, 11.0], "O85": [7.6, 10.41, 10.49], "Si90": [8.69, 6.01, 6.66], "Si98": [7.13, 3.3, 6.73], "Si100": [11.16, 7.51, 6.9], "Si110": [6.54, 5.7, 8.63]}}, {"charge": "0", "unpaired_electrons": 0, "carriers": "on or beside the defect", "lowest_of_the_charges_tried_at_fermi_levels": "above 4.15 eV and below 4.35 eV", "formation_energy_in_r2scan_ev": 7.39, "bonds_of_the_added_Si": "O at 1.75, Si at 2.36, Si at 2.43, La at 3.14 Å", "new_bonds_between_anions": ["O32–Si110 at 1.75 Å"], "shortest_new_or_shortened_unbridged_contacts_between_the_films_cations": ["La6–Si98 at 3.48 Å"], "other_minima": [{"uncorrected_energy_over_this_in_hse06_ev": 0.32, "unpaired_electrons": 0}, {"uncorrected_energy_over_this_in_hse06_ev": 1.15, "unpaired_electrons": 2}], "unpaired_electrons_tried_in_either_method": [0, 2], "starts": {"HSE06": 3, "r²SCAN": 36}, "largest_force_ev_per_angstrom": 0.046, "relaxed_positions_of_atoms_that_moved_over_0.15_angstrom": {"La1": [3.27, 7.0, 1.09], "La2": [6.18, 1.01, 3.98], "La3": [3.65, 10.94, 6.76], "La4": [6.9, 6.02, 11.2], "La5": [9.02, 9.14, 8.84], "La6": [3.71, 3.39, 6.78], "La7": [2.86, 3.42, 10.67], "La8": [7.88, 4.99, 3.53], "La10": [4.58, 7.16, 4.79], "La11": [9.16, 8.97, 0.7], "La12": [8.2, 9.07, 4.72], "La13": [1.98, 1.37, 3.93], "La14": [5.67, 9.39, 10.41], "La15": [0.53, 5.25, 5.11], "La17": [8.55, 2.59, 0.48], "La18": [0.36, 9.25, 4.29], "La19": [9.74, 4.75, 8.8], "La20": [11.36, 0.54, 11.21], "O21": [3.66, 5.6, 2.88], "O22": [7.79, 5.26, 5.96], "O23": [4.26, 2.3, 8.92], "O24": [2.54, 3.69, 4.48], "O25": [10.12, 10.17, 3.8], "O26": [8.36, 3.2, 7.47], "O27": [1.21, 4.84, 12.37], "O28": [11.38, 5.39, 10.23], "O30": [4.67, 11.26, 8.95], "O31": [0.89, 11.24, 5.79], "O32": [4.34, 5.33, 8.23], "O33": [5.92, 11.46, 6.37], "O34": [7.91, 0.44, 8.21], "O35": [0.18, 3.73, 2.93], "O36": [11.0, 2.81, 7.95], "O37": [6.46, 1.33, 10.22], "O38": [7.37, 9.18, 2.32], "O39": [0.93, 8.04, 6.47], "O40": [8.04, 6.78, 1.52], "O41": [8.56, 6.9, 7.92], "O42": [8.33, 10.46, 6.58], "O43": [10.56, 9.81, 10.67], "O44": [6.49, 7.05, 3.51], "O45": [10.59, 8.05, 2.38], "O46": [1.02, 2.07, 9.84], "O47": [5.61, 7.6, 0.94], "O48": [2.62, 6.13, 6.09], "O49": [8.39, 0.14, 3.72], "O50": [10.73, 11.32, 7.78], "O51": [1.93, 3.91, 8.25], "O52": [2.02, 10.71, 3.43], "O53": [1.73, 2.17, 1.43], "O54": [10.85, 5.74, 1.11], "O56": [3.81, 10.78, 1.61], "O57": [4.58, 10.55, 4.16], "O58": [8.5, 4.52, 10.81], "O59": [1.39, 1.65, 7.19], "O60": [7.07, 2.87, 5.21], "O61": [6.46, 1.76, 1.7], "O62": [11.0, 5.78, 6.87], "O64": [9.82, -0.17, 1.33], "O65": [0.77, 6.85, 3.39], "O67": [6.61, 9.55, 8.27], "O68": [6.69, 7.67, 6.07], "O69": [10.88, 1.11, 3.38], "O71": [10.88, 2.71, 12.24], "O72": [4.86, 4.74, 4.98], "O73": [1.61, 10.71, 8.25], "O74": [6.72, 4.3, 1.57], "O75": [3.18, 5.78, 10.64], "O76": [11.04, 8.02, 8.41], "O77": [10.19, 8.17, 5.78], "O78": [5.04, 7.31, 9.75], "O79": [3.45, 8.59, 6.36], "O80": [7.87, 8.09, 10.66], "O81": [2.59, 7.34, 8.54], "O82": [3.81, 1.36, 5.36], "O83": [9.15, 1.46, 10.32], "O84": [4.62, 3.08, 2.9], "O85": [7.65, 10.71, 10.69], "O86": [10.63, 3.04, 5.06], "O87": [3.41, 8.48, 3.0], "O88": [10.06, 5.69, 3.65], "O89": [1.09, 7.46, 11.77], "Si90": [7.26, 6.5, 7.04], "Si91": [5.6, 3.11, 1.53], "Si92": [0.63, 3.33, 1.38], "Si93": [0.59, 11.6, 7.36], "Si94": [4.93, 1.04, 9.65], "Si95": [6.8, 7.69, 2.05], "Si96": [9.79, -0.08, 2.94], "Si97": [6.96, 10.83, 7.39], "Si98": [7.16, 3.79, 6.55], "Si99": [7.88, 0.6, 9.85], "Si100": [11.02, 7.39, 6.93], "Si101": [3.77, 6.44, 9.31], "Si102": [0.86, 2.71, 8.36], "Si103": [2.41, 7.49, 6.92], "Si104": [0.24, 6.08, 11.75], "Si105": [10.95, 6.5, 2.56], "Si106": [3.5, 10.1, 3.06], "Si107": [3.89, 4.29, 3.77], "Si109": [10.5, 2.7, 3.5], "Si110": [6.05, 4.97, 8.37]}}, {"charge": "−1", "unpaired_electrons": 1, "carriers": "on or beside the defect", "formation_energy_in_r2scan_ev": 11.19, "correction_included_in_hse06_ev": 0.01, "bonds_of_the_added_Si": "O at 1.81, Si at 2.30, La at 3.23, La at 3.24, La at 3.54 Å", "new_bonds_between_anions": ["O78–Si110 at 1.81 Å"], "shortest_new_or_shortened_unbridged_contacts_between_the_films_cations": ["La6–Si98 at 3.25 Å"], "atoms_with_most_spin": [{"atom": "Si110", "spin": 0.36}, {"atom": "Si98", "spin": 0.21, "from_the_added_atom_angstrom": 2.8, "bonds": "O at 1.63, O at 1.68, O at 1.74, La at 3.25 Å"}, {"atom": "La6", "spin": 0.11, "from_the_added_atom_angstrom": 3.2, "bonds": "O at 2.39, O at 2.41, O at 2.42, O at 2.65, O at 2.67, O at 2.71, O at 2.84, Si at 3.24, Si at 3.25 Å"}], "other_minima": [{"uncorrected_energy_over_this_in_hse06_ev": 0.2, "unpaired_electrons": 1}, {"uncorrected_energy_over_this_in_hse06_ev": 0.59, "unpaired_electrons": 1}], "unpaired_electrons_tried_in_either_method": [1], "starts": {"HSE06": 3, "r²SCAN": 27}, "largest_force_ev_per_angstrom": 0.029, "relaxed_positions_of_atoms_that_moved_over_0.15_angstrom": {"La1": [3.39, 7.35, 1.33], "La2": [6.7, 0.7, 3.95], "La3": [3.4, 11.18, 7.23], "La4": [6.71, 5.76, 11.3], "La5": [9.05, 9.12, 8.76], "La7": [2.98, 3.35, 10.72], "La8": [7.84, 4.92, 3.53], "La10": [4.81, 7.4, 5.05], "La11": [9.21, 8.68, 0.54], "La12": [8.69, 9.19, 4.36], "La13": [1.72, 1.49, 4.55], "La14": [5.65, 9.02, 10.01], "La16": [0.91, 9.0, 10.08], "La17": [8.48, 2.36, 0.39], "La18": [0.72, 9.21, 4.34], "La19": [9.55, 4.87, 8.83], "La20": [11.55, 0.51, 10.94], "O21": [3.42, 5.41, 2.45], "O22": [8.0, 5.03, 6.02], "O23": [4.28, 2.06, 9.02], "O24": [2.65, 3.79, 4.44], "O25": [10.69, 10.47, 3.85], "O26": [8.21, 3.07, 7.68], "O27": [0.88, 4.93, 11.89], "O28": [11.03, 6.2, 10.25], "O29": [3.36, 9.44, 10.92], "O30": [4.82, 11.1, 9.16], "O31": [0.98, 10.92, 6.11], "O32": [3.36, 4.8, 8.87], "O33": [5.56, 11.6, 6.49], "O34": [7.92, 0.22, 8.1], "O37": [6.6, 1.24, 10.26], "O38": [7.47, 9.11, 2.23], "O39": [1.0, 7.74, 6.4], "O40": [7.71, 6.64, 1.66], "O41": [8.95, 7.11, 7.39], "O42": [7.91, 10.95, 5.87], "O43": [10.51, 9.66, 10.57], "O44": [5.48, 7.38, 2.93], "O45": [10.28, 8.07, 2.67], "O47": [5.73, 7.86, 0.48], "O48": [3.03, 6.21, 6.25], "O49": [8.76, 0.04, 3.09], "O51": [1.52, 3.8, 7.05], "O52": [2.28, 11.14, 3.66], "O53": [1.64, 2.3, 0.72], "O55": [1.43, 10.96, 11.69], "O56": [3.62, 10.16, 1.57], "O57": [4.91, 10.52, 3.91], "O58": [8.36, 4.36, 10.82], "O59": [0.54, 1.48, 6.98], "O60": [7.52, 2.65, 5.21], "O61": [6.46, 1.57, 1.74], "O62": [10.97, 5.7, 6.89], "O63": [4.14, 0.55, 11.17], "O64": [10.38, -0.6, 1.07], "O65": [0.7, 6.92, 3.43], "O66": [5.06, 3.22, 0.07], "O67": [6.72, 9.4, 7.74], "O68": [7.29, 7.39, 5.23], "O71": [10.72, 2.65, 11.96], "O72": [5.0, 4.95, 4.58], "O73": [1.21, 10.99, 8.67], "O74": [6.78, 4.11, 1.62], "O75": [3.64, 6.26, 10.99], "O76": [11.12, 8.18, 8.18], "O77": [10.43, 8.16, 5.54], "O78": [5.07, 6.85, 8.9], "O79": [3.42, 8.77, 6.68], "O80": [7.88, 7.73, 10.44], "O82": [3.4, 1.55, 5.96], "O84": [4.58, 3.03, 2.79], "O85": [7.52, 10.41, 10.5], "O86": [10.96, 2.86, 4.79], "O87": [3.06, 8.65, 3.58], "O88": [10.04, 5.56, 3.7], "O89": [1.14, 7.58, 11.99], "Si90": [7.62, 6.55, 6.6], "Si91": [5.64, 2.94, 1.54], "Si92": [0.5, 3.39, 0.97], "Si93": [0.22, 11.39, 7.46], "Si94": [5.03, 0.91, 9.82], "Si95": [6.59, 7.81, 1.87], "Si96": [10.29, -0.12, 2.6], "Si97": [6.84, 10.87, 7.1], "Si98": [7.16, 3.6, 6.55], "Si99": [7.89, 0.35, 9.75], "Si100": [10.91, 7.31, 6.84], "Si101": [3.59, 6.27, 9.4], "Si103": [2.48, 7.51, 7.03], "Si104": [0.08, 6.37, 11.76], "Si106": [3.52, 10.19, 3.22], "Si107": [3.9, 4.35, 3.53], "Si108": [3.01, 10.76, 11.8], "Si110": [6.17, 5.63, 8.12]}}, {"charge": "−2", "unpaired_electrons": 0, "lowest_of_the_charges_tried_at_fermi_levels": "above 4.35 eV", "formation_energy_in_r2scan_ev": 14.45, "correction_included_in_hse06_ev": 0.28, "bonds_of_the_added_Si": "Si at 2.26, Si at 2.33, La at 3.09, La at 3.28, La at 3.32, La at 3.54 Å", "unpaired_electrons_tried_in_either_method": [0], "starts": {"HSE06": 2, "r²SCAN": 15}, "largest_force_ev_per_angstrom": 0.022, "relaxed_positions_of_atoms_that_moved_over_0.15_angstrom": {"La4": [6.66, 5.69, 11.57], "La5": [9.01, 8.95, 8.87], "La9": [9.76, 1.3, 6.48], "La10": [5.27, 7.22, 5.94], "La13": [1.73, 1.66, 4.56], "La15": [0.71, 5.28, 5.32], "La17": [8.42, 2.18, 0.65], "La18": [0.5, 9.28, 4.29], "La19": [9.55, 4.5, 9.08], "O21": [3.74, 5.54, 2.56], "O22": [8.68, 4.56, 6.17], "O25": [10.18, 10.38, 3.93], "O26": [8.26, 2.44, 7.67], "O27": [0.91, 4.91, 11.92], "O28": [10.84, 5.99, 10.31], "O32": [3.4, 4.99, 9.08], "O33": [5.68, 11.51, 6.51], "O34": [8.03, -0.22, 8.11], "O35": [0.33, 3.72, 2.53], "O36": [10.82, 2.79, 8.07], "O39": [0.96, 7.77, 6.36], "O41": [9.14, 6.83, 7.66], "O44": [5.9, 8.01, 3.83], "O47": [5.48, 8.0, 1.11], "O48": [3.03, 6.18, 6.39], "O50": [10.38, 10.81, 7.63], "O51": [1.57, 3.73, 7.14], "O52": [1.68, 11.35, 3.45], "O53": [1.66, 2.26, 0.62], "O57": [4.22, 11.08, 4.2], "O58": [8.23, 4.2, 11.02], "O59": [0.63, 1.38, 6.98], "O60": [7.17, 2.72, 5.27], "O61": [6.22, 1.55, 1.67], "O62": [11.19, 5.62, 7.07], "O64": [10.29, -0.63, 1.11], "O66": [4.91, 3.52, 0.26], "O67": [7.05, 9.15, 7.01], "O68": [7.67, 6.76, 5.41], "O69": [11.06, 1.14, 2.9], "O71": [10.71, 2.65, 11.96], "O72": [5.1, 4.98, 4.8], "O74": [6.85, 4.0, 1.8], "O75": [3.97, 6.81, 10.91], "O77": [10.32, 8.06, 5.72], "O78": [4.89, 7.41, 8.62], "O79": [3.39, 8.74, 6.54], "O80": [7.71, 7.66, 10.74], "O81": [2.35, 7.4, 8.69], "O84": [4.62, 3.09, 2.98], "O85": [7.44, 10.29, 10.56], "Si90": [8.03, 5.99, 6.8], "Si91": [5.56, 3.01, 1.64], "Si92": [0.53, 3.34, 0.93], "Si93": [0.3, 11.28, 7.43], "Si95": [6.53, 7.97, 2.34], "Si100": [10.93, 7.22, 6.99], "Si101": [3.7, 6.55, 9.33], "Si102": [0.71, 2.7, 8.02], "Si103": [2.42, 7.54, 7.03], "Si104": [0.01, 6.28, 11.75], "Si110": [6.43, 5.04, 8.1]}}]}